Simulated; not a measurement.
{"formula": "Cs2H2Po", "space_group": "C2/c", "property": "relaxed structure and formation energy", "method": {"name": "r²SCAN+rVV10", "program": "our DFT code", "known_error": "On compounds with a large volume per atom in our tests, it missed measured formation enthalpies by 0.06 eV per atom and volumes by 1.7% on average."}, "notes": ["A learned potential took the relaxation's first steps, and DFT finished it. No distortion of lower symmetry was looked for, except any that an order of spins or orbitals brings, so the crystal may be unstable against one.", "The values with spin–orbit coupling rest on a further run, with no atom moved. All the others leave it out. In our tests on six compounds, our DFT code and VASP differed by 0.01 eV per atom on average in the coupling's effect on the formation energy.", "The hull is built from a list of measured and predicted phases of these elements, in the same method. Most of those were relaxed by a learned potential and then loosely by DFT, which in a few left the potential's cell as it was.", "Without spin–orbit coupling, which lowers free atoms of Tl, Pb, Bi and Po, the cohesive energy is too high.", "The density takes Po's mass number as 209.", "The formation energy leaves out zero-point energy, which matters with so much hydrogen.", "Our list of phases has no other structure of this formula, so none was compared.", "Nearly all the compounds of Po from which the hull is built are copies of like elements' compounds, so a missing competing phase is likelier than usual.", "Polonium has no stable isotope, so this crystal is radioactive.", "Without spin–orbit coupling, the gap in r²SCAN+rVV10 of a compound of Pb, Bi or Po can be far wider than the real one, as it is in PbTe and Bi₂Te₃.", "With spin–orbit coupling a gap in r²SCAN+rVV10 is usually too narrow, so it needn't be nearer the real one than the gap without."], "structure": {"cell": {"a": 11.221, "b": 6.332, "c": 10.931, "beta": 110.85}, "sites": [["Cs", "8f", 0.1283, 0.2283, 0.1293], ["H", "8f", 0.2248, 0.2913, 0.4859], ["Po", "4e", 0, 0.7242, 0.25]], "relaxed_in": "r²SCAN+rVV10", "before_relaxation": {"source": "a guess, made by putting other elements into another crystal's structure, with its cell estimated from like compounds, by learned potentials and a fit to DFT's volumes", "space_group": "C2/c", "cell": {"a": 11.2, "b": 6.368, "c": 11.103, "beta": 110.79}, "sites": [["Cs", "8f", 0.1253, 0.2354, 0.1264], ["H", "8f", 0.2282, 0.293, 0.4815], ["Po", "4e", 0, 0.7293, 0.25]]}}, "values": {"formation_energy_eV_per_atom": -0.692, "energy_above_hull_meV_per_atom": 0, "cohesive_energy_eV_per_atom": 2.43, "band_gap_eV": 2.82, "gap_is_direct": false, "least_direct_gap_eV": 3.01, "density_g_per_cm3": 4.36, "volume_Å3_per_atom": 36.29, "magnetic_order": "none", "formation_energy_with_spin_orbit_eV_per_atom": -0.654, "band_gap_with_spin_orbit_eV": 2.33, "least_direct_gap_with_spin_orbit_eV": 2.56, "dimensions_of_bonding": 3, "is_polar": false, "nearest_neighbours_Å": {"H–H": 0.75, "Cs–H": 3.67, "Cs–Po": 3.88}, "neighbours": {"Cs": "6 H at 3.67 to 3.96 Å and 4 Po at 3.88 to 3.92 Å", "H": "1 H at 0.75 Å and 4 Cs at 3.67 to 3.75 Å", "Po": "8 Cs at 3.88 to 3.92 Å"}, "lowest_mixture_of_other_formulas": [{"formula": "Cs2Po", "space_group": "P6_3/mmc", "share_of_atoms": 0.6, "formation_energy_eV_per_atom": -1.135, "structure_is_by_analogy": true}, {"formula": "H2", "space_group": "I4/mmm", "share_of_atoms": 0.4, "formation_energy_eV_per_atom": -0.004, "structure_is_from": "the Materials Project"}], "energy_above_that_mixture_meV_per_atom": -9}, "notes_on_the_results": {"notes": ["The formation energy is relative to bcc Cs, H₂ molecules and simple cubic Po.", "The relaxed crystal is itself among the listed phases, one built by analogy with a form of Cs₂H₂Te.", "No moments survive from a start with parallel spins.", "The band gap is indirect, from a point near k = (0.75, 0.27, −0.25) to a point near k = (0.2, 0.19, 0.16). The least direct gap lies at a point near k = (0.35, 0.2, 0.05). Here k is in the reciprocal axes of the conventional cell."]}, "run_times": {"relaxation_and_ground_state": ["The learned potential PET-MAD, first guess at the structure, which DFT may not use (10 atoms): 14 s on 4 vCPUs (AMD EPYC).", "Our DFT code, r²SCAN+rVV10 single point, 2 runs (10 atoms, 24 k-points): 24 s and 57 s (spin-polarised) on 4 vCPUs (Intel Xeon).", "Our DFT code, r²SCAN+rVV10 relaxation, 2 runs (10 atoms): 14 s (108 k-points, 2 steps) and 1.8 min (24 k-points, 21 steps) on 16 vCPUs (AMD EPYC).", "Our DFT code, r²SCAN+rVV10 single point with band energies, 2 runs (10 atoms, 30 k-points): 8 s (bands at 72 k-points) and 9 s (bands at 63 k-points) on 16 vCPUs.", "Our DFT code, r²SCAN+rVV10 single point with band energies (10 atoms, 30 k-points, bands at 15 k-points): 17 s on 4 vCPUs (AMD EPYC).", "Our DFT code, r²SCAN+rVV10+SOC single point with band energies, 2 runs (10 atoms, 24 k-points): 48 s (bands at 13 k-points) and 3.5 min (with a search for the band edges over many further k-points) on 16 vCPUs.", "Together these used 1.9 vCPU-hours."]}}